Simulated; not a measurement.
{"formula": "Au3In2Ge", "space_group": "Cmc2_1", "property": "Bader charges", "method": {"name": "r²SCAN, with Bader's analysis of the density", "program": "our DFT code", "known_error": "In our tests on over 100 crystals, our DFT code's and VASP's mean charges of an element differed by 0.01 e in the median, and by about 0.3 e at most, in perchlorates, where our DFT code's match a calculation with all the electrons."}, "notes": ["Sites are numbered by element in the order of the structure's list, and are given only where an element's atoms differ by 0.05 e or more.", "A Bader charge is not an oxidation state: in a salt it's usually smaller, and in an alloy it also counts how the atoms share the space.", "Our own script averages the atoms' charges, and gives any maximum of the density on a bond between two like atoms of a non-metal or metalloid to those atoms.", "Electrons between the atoms, as in an electride, count as an atom's unless the density has a maximum there.", "The values leave out spin–orbit coupling."], "structure": {"cell": {"a": 15.908, "b": 5.654, "c": 5.61}, "sites": [["Au", "4a", 0, 0.2307, 0], ["Au", "8b", 0.1448, 0.2259, 0.3451], ["In", "8b", 0.1777, 0.2717, 0.8461], ["Ge", "4a", 0, 0.3007, 0.537]], "relaxed_in": "r²SCAN", "starting_structure": "a calculated one from the Alexandria database"}, "values": {"mean_charges_e": {"Au": -0.67, "In": 0.76, "Ge": 0.48}, "charges_of_unlike_sites_e": {"Au1": -0.48, "Au2": -0.76}, "mean_basin_volumes_Å3": {"Au": 23.9, "In": 18.9, "Ge": 16.5}}, "ground_state": {"method": "r²SCAN", "program": "our DFT code", "energy_above_hull_meV_per_atom": 94, "magnetic_order": "none"}, "run_times": {"this_property": ["Our DFT code, r²SCAN single point with Bader charges (12 atoms, 405 k-points): 28 s on 16 vCPUs (Intel Xeon)."]}}